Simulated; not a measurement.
{"formula": "C3H3N3S3", "space_group": "P-1", "property": "refractive index and optical absorption", "method": {"name": "r²SCAN+rVV10 by independent particles, moved to HSE06's gap, without excitons, local fields, phonons or spin–orbit coupling", "program": "dft", "known_error": "In our tests on three crystals of molecules or rare-gas atoms the refractive index was 6 to 9% too high, partly because their relaxed cells are denser than the measured ones."}, "notes": ["Local fields, which are strong in a molecule or a molecular ion, would lower the index most along its bonds, and can halve the birefringence.", "The onsets rest on HSE06's gap, which is too narrow in such crystals, and leave out excitons, which lower a real edge and so take back much of that error, or reverse it. In our two tests, that gap lay 0.3 and 0.4 eV above the measured edge of absorption.", "Coordinates of k are in the reciprocal axes of the conventional cell.", "The remaining notes are on the crystal's structure and ground state.", "In a crystal of molecules, the gap in r²SCAN+rVV10 was typically 35 to 45% narrower than by G₀W₀ in our tests."], "caution": "The crystal's structure or ground state is in some doubt; see the notes after the results.", "values": {"refractive_index_at_long_wavelengths": 2.09, "electronic_permittivity": 4.37, "refractive_index_at_589_nm": 2.22, "refractive_index_at_589_nm_by_polarisation": {"at 24° from b": 1.7, "at 50° from a": 2.4, "at 36° from c": 2.48}, "birefringence_at_long_wavelengths": 0.635, "birefringence_at_589_nm": 0.774, "abbe_number": 10, "onset_of_direct_absorption_at_1_per_μm_eV": 3.14, "onset_above_band_gap_eV": 0.14, "onset_of_direct_absorption_at_10_per_μm_eV": 3.55, "direct_absorption_at_589_nm_per_μm": 0, "efficiency_of_an_ideal_solar_cell_0.5_μm_thick_by_direct_absorption_percent": 3.0}, "structure": {"cell": {"a": 5.62, "b": 7.059, "c": 8.828, "alpha": 106.13, "beta": 91.36, "gamma": 107.83}, "sites": [["C", "2i", 0.0734, 0.2877, 0.4559], ["C", "2i", 0.0691, 0.2866, 0.1811], ["C", "2i", 0.3086, 0.9025, 0.7269], ["H", "2i", 0.2689, 0.8827, 0.9535], ["H", "2i", 0.261, 0.8832, 0.4903], ["H", "2i", 0.3681, 0.4397, 0.3552], ["N", "2i", 0.1794, 0.8348, 0.8404], ["N", "2i", 0.1744, 0.8337, 0.5797], ["N", "2i", 0.1808, 0.3499, 0.3346], ["S", "2i", 0.2278, 0.3507, 0.6346], ["S", "2i", 0.2234, 0.3493, 0.0377], ["S", "2i", 0.3962, 0.9383, 0.2355]], "relaxed_in": "r²SCAN+rVV10", "starting_structure": "a measured one from the Crystallography Open Database"}, "ground_state": {"method": "r²SCAN+rVV10", "program": "dft", "energy_above_hull_meV_per_atom": 100, "magnetic_order": "none"}, "notes_on_the_results": {"notes": ["Every transition is moved up by 0.82 eV, which makes the least direct gap 3.10 eV, as in HSE06. The band gap in HSE06 is 3.00 eV, and without phonons nothing is absorbed between the two.", "The transition across r²SCAN+rVV10's least direct gap, at the zone-boundary point k = (0.5, 0, 0), is weak: its Kane energy 2|p|²/m is 0.07 eV, as a mean over polarisations. The first transition at that point whose mean Kane energy is 1 eV or more lies 0.81 eV higher.", "Some polarisation reaches 1 per μm at 3.12 eV, and at 3.41 eV all of them do, a spread of 0.29 eV. The first polarisation lies at 46° from a and the last at 37° from a, 83° apart.", "Up to 10 eV, the mean ε₂, smoothed by 0.1 eV, has peaks of 7.2 at 4.4 eV and 3.6 at 8.2 eV.", "Sunlight (AM1.5G) offers 1.9 mA/cm² above the band gap of 3.00 eV, of which a film 500 nm thick on a mirror, with no reflection at its front, absorbs 1.2 by direct transitions. With only the radiative loss of a perfect absorber with that gap, a film's efficiency would be 3.0%.", "The remaining notes are on the crystal's structure and ground state.", "Learned potentials relaxed some other structures of this formula and put them higher, and DFT didn't calculate them, so one may still be lower."]}, "run_times": {"this_property": ["HSE06 single point with band energies (24 atoms, 36 k-points, bands at 8 k-points): 21 s on 16 vCPUs (AMD EPYC).", "r²SCAN+rVV10 single point with independent-particle optics (24 atoms, 60 k-points, 118 bands, k·p interpolation between the k-points): 27 s on 16 vCPUs (AMD EPYC).", "r²SCAN+rVV10 single point with independent-particle optics (24 atoms, 60 k-points, 1 k-point for the optics, 34 empty bands): 18 s on 16 vCPUs (AMD EPYC).", "Together these used 18 vCPU-minutes."]}}